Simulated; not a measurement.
{"formula": "Rb2KBiF6", "space_group": "Fm-3m", "property": "elastic stiffness", "method": {"name": "r²SCAN, from the stresses under small strains with the atoms relaxed, at 0 K", "program": "dft", "known_error": "In our tests of r²SCAN on semiconductors and insulators without moments, the bulk modulus was typically 6% from the measured one (167 crystals), and the shear modulus 4%, mostly too high (57)."}, "notes": ["The values leave out spin–orbit coupling.", "The remaining notes are on the crystal's structure and ground state.", "A real form can lie above another if it is made at high pressure or temperature. DFT can also misrank two forms, as r²SCAN puts rutile above anatase, and hcp Co above bcc.", "Without spin–orbit coupling, the gap in r²SCAN of a compound of Pb, Bi or Po can be far wider than the real one, as it is in PbTe and Bi₂Te₃.", "With spin–orbit coupling a gap in r²SCAN is usually too narrow, so it needn't be nearer the real one than the gap without."], "caution": "Some of these results are doubtful; see the notes after them.", "structure": {"cell": {"a": 9.486}, "sites": [["Rb", "8c", 0.25, 0.25, 0.25], ["K", "4a", 0, 0, 0], ["Bi", "4b", 0.5, 0.5, 0.5], ["F", "24e", 0.2633, 0, 0]], "relaxed_in": "r²SCAN", "starting_structure": "a measured one from the Crystallography Open Database"}, "values": {"bulk_modulus_GPa": null, "shear_modulus_GPa": null, "young_modulus_GPa": null, "poisson_ratio": null, "elastically_stable": null, "elastic_constants_GPa": null, "density_g_per_cm3": 4.15}, "ground_state": {"method": "r²SCAN", "program": "dft", "energy_above_hull_meV_per_atom": 50, "magnetic_order": "none"}, "notes_on_the_results": {"notes": ["A strain of about 1% moves atoms by up to 0.31 Å, and that cell ends about 2 meV per atom below the relaxed crystal. So the crystal is unstable, or only a small barrier keeps it from a lower structure, and there are no reliable elastic constants. Atoms of the site Rb move furthest, one of them roughly along b, under the strain ε₂ = +1%, ε₅ = −1.5%.", "A linear fit to the stresses all the same gives, in GPa, C₁₁ = 69.8, C₁₂ = 6.6, C₄₄ = −6.7 (atoms relaxed under strains of about 1%). By those the crystal would be mechanically unstable. These numbers may be far off, and don't count as results.", "That fit includes the lower structure's stress, so its numbers aren't this crystal's.", "The remaining notes are on the crystal's structure and ground state.", "Another structure of this formula, one from Alexandria in space group P2_1/c, lies 43 meV per atom below the crystal."]}, "run_times": {"this_property": ["r²SCAN relaxation in a fixed cell for the elastic constants, 2 runs (10 atoms, 5×5×5 k-mesh): 12 s (7 steps) and 15 s (6 steps) on 16 vCPUs (AMD EPYC)."]}}